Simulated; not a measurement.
{"formula": "Ba2YCu3O6", "space_group": "P4/mmm", "property": "surface energy and band edges", "of": {"face": "(1 0 2)", "terminations": ["O, with CuO (out of CuO2) at 0.15 Å and Ba at 0.61 Å beneath it as cut", "O (out of CuO2), with Y at 0.78 Å beneath it as cut"]}, "method": {"name": "r²SCAN on a slab", "program": "dft", "known_error": "Magnets with a gap are untested, and on ten faces of other crystals ionisation energies were on average 0.8 eV too low in r²SCAN and 0.4 eV off in HSE06, and up to 1.7 and 1.1 too low."}, "notes": ["The slab was started in the crystal's magnetic order, and no other was tried at the face.", "The band edges given are the crystal's own.", "The surface stress is rough: in our test on one face of a metal, it went from 0.8 to 1.9 N/m with the mesh and the thickness.", "The moments are sizes, for each element's outermost atoms, however deep those lie. Each is within a sphere whose radius is about 0.4 of its atom's shortest bond, so a change in that bond at the face changes the value by that alone.", "The cut isn't flat, but goes round some atoms.", "The cut breaks 14.7 Ba–O (2.77 to 2.93 Å), 3.7 Cu–O (1.93 Å) and 3.7 Y–O (2.40 Å) bonds per nm², besides 3.7 Cu–O (2.54 Å) contacts, for the two new faces together.", "The slab's two sides differ, so its energy and stress are their means, and any pair of numbers is in the order of the terminations.", "The slab's atoms weren't shaken in DFT, so any distortion that orders the orbitals at the face may have been missed. In our tests with a U on six faces whose ions have a choice of orbitals, shaking lowered two surface energies, by 12 and 23%.", "The slab is bare and stoichiometric. A learned potential (PET-OMat) chose its cut and starting positions, from which r²SCAN relaxed it, with its middle held. A reconstruction may have been missed.", "The remaining notes are on the crystal's structure and ground state.", "r²SCAN can choose the wrong magnetic order, or give one to a crystal that really has none."], "caution": "Some of these results are doubtful; see the notes after them.", "structure": {"cell": {"a": 3.846, "c": 11.898}, "sites": [["Ba", "2g", 0, 0, 0.3061], ["Y", "1a", 0, 0, 0], ["Cu", "1d", 0.5, 0.5, 0.5], ["Cu", "2h", 0.5, 0.5, 0.1352], ["O", "2h", 0.5, 0.5, 0.3489], ["O", "4i", 0, 0.5, 0.1205]], "relaxed_in": "r²SCAN", "starting_structure": "a calculated one from the Materials Project", "slab": {"atoms": 144, "thickness_A": 19.4, "surface_cell": {"a": 7.69, "b": 14.17, "gamma": 90.0}}}, "values": {"mean_surface_energy_J_per_m2": 1.06, "ionisation_energy_eV": [4.07, 4.41], "electron_affinity_eV": [3.92, 4.25], "work_function_eV": [3.94, 4.28], "mean_tensile_surface_stress_averaged_over_directions_N_per_m": 0.5, "outer_atoms_move_out_from_slab_middle_A": [{"O": -0.59}, {"O": -0.1}], "moment_within_spheres_of_topmost_atoms_μB": [{"Cu": 0.19}, {"Cu": 0.45}], "their_moment_within_spheres_in_the_crystal_μB": [{"Cu": 0.5}, {"Cu": 0.5}]}, "ground_state": {"method": "r²SCAN", "program": "dft", "energy_above_hull_meV_per_atom": 0, "magnetic_order": "antiferromagnetic"}, "notes_on_the_results": {"notes": ["The slab has no gap. That may be because its faces have states of their own or charge passes between them, but also because its d or f electrons have filled other orbitals than in the crystal, so all its values are doubtful.", "A calculation of the band edges in HSE06 failed.", "The remaining notes are on the crystal's structure and ground state.", "Without a U, the gap in r²SCAN of a compound with moments on an open d shell can be several times too narrow."]}, "run_times": {"this_property": ["The learned potential PET-OMat, first guess at the structure, which DFT may not use (24 atoms): 11 s on 4 vCPUs (AMD EPYC).", "The learned potential PET-OMat, screening and relaxations of candidate slabs, 5 runs: from 84 s (at most 96 atoms, 1 face) to 7.6 min (at most 193 atoms, 4 faces) on 16 vCPUs, summing to 18 min.", "r²SCAN relaxation in a fixed cell, 8 runs (spin-polarised, cell with vacuum): from 2.6 min (96 atoms, 6 k-points, 6 steps) to 19 min (144 atoms, 15 k-points, 5 steps) on 16 vCPUs, summing to 87 min.", "r²SCAN single point, 17 runs (spin-polarised): from 18 s (24 atoms, 108 k-points) to 13 min (96 atoms, 32 k-points, cell with vacuum) on 16 vCPUs, summing to 65 min.", "r²SCAN single point, 2 runs (144 atoms, 32 k-points, spin-polarised, cell with vacuum): 17 to 18 min each on 32 vCPUs (Intel Xeon).", "r²SCAN single point with band energies, 2 runs (bands at 15 k-points, spin-polarised, cell with vacuum): 4.0 min (120 atoms, 16 k-points) and 44 min (144 atoms, 32 k-points) on 16 vCPUs.", "r²SCAN single point with band energies, 2 runs (24 atoms, bands at 1 k-point, spin-polarised): 27 s (18 k-points) and 70 s (64 k-points) on 4 vCPUs (Intel Xeon).", "HSE06 single point, 2 runs (spin-polarised): 21 s (24 atoms, 18 k-points) and 14 min (72 atoms, 9 k-points, cell with vacuum) on 16 vCPUs (AMD EPYC).", "HSE06 single point (96 atoms, 9 k-points, spin-polarised, cell with vacuum): 27 min on 32 vCPUs (Intel Xeon).", "HSE06 single point, with its SCF unconverged (96 atoms, 6 k-points, spin-polarised, cell with vacuum): 55 min on 32 vCPUs (Intel Xeon).", "HSE06 single point, out of memory (96 atoms, 6 k-points, spin-polarised, cell with vacuum): 95 s on 16 vCPUs (Intel Xeon).", "Together these used 125 vCPU-hours.", "These runs were for 4 cuts of its faces together."]}}